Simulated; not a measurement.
{"formula": "Nb3VMo", "space_group": "C2/m", "property": "Bader charges", "method": {"name": "r²SCAN, with Bader's analysis of the density", "program": "our DFT code", "known_error": "In our tests on over 100 crystals, our DFT code's and VASP's mean charges of an element differed by 0.01 e in the median, and by about 0.3 e at most, in perchlorates, where our DFT code's match a calculation with all the electrons."}, "notes": ["Sites are numbered by element in the order of the structure's list, and are given only where an element's atoms differ by 0.05 e or more.", "A Bader charge is not an oxidation state: in a salt it's usually smaller, and in an alloy it also counts how the atoms share the space.", "Our own script averages the atoms' charges, and gives any maximum of the density on a bond between two like atoms of a non-metal or metalloid to those atoms.", "Electrons between the atoms, as in an electride, count as an atom's unless the density has a maximum there.", "The remaining notes are on the crystal's structure and ground state.", "r²SCAN can give a metal moments that are too large, or that the real one lacks, and can choose the wrong order."], "caution": "The crystal's structure or ground state is in some doubt; see the notes after the results.", "structure": {"cell": {"a": 13.3, "b": 4.584, "c": 5.548, "beta": 97.65}, "sites": [["Nb", "4i", 0.006, 0, 0.2537], ["Nb", "4i", 0.2027, 0, 0.6508], ["Nb", "4i", 0.3958, 0, 0.0514], ["V", "4i", 0.4029, 0, 0.5498], ["Mo", "4i", 0.1993, 0, 0.1533]], "relaxed_in": "r²SCAN", "starting_structure": "a calculated one from the Alexandria database"}, "values": {"mean_charges_e": {"Nb": 0.18, "V": 0.27, "Mo": -0.8}, "charges_of_unlike_sites_e": {"Nb1": 0.02, "Nb2": 0.31, "Nb3": 0.21}, "mean_basin_volumes_Å3": {"Nb": 17.1, "V": 13.5, "Mo": 19.1}}, "ground_state": {"method": "r²SCAN", "program": "our DFT code", "energy_above_hull_meV_per_atom": 40, "magnetic_order": "antiferromagnetic"}, "notes_on_the_results": {"notes": ["The remaining notes are on the crystal's structure and ground state.", "Against the structure on which the magnetic orders were first compared, the lowest one's relaxation strains the crystal by up to 1.4%."]}, "run_times": {"this_property": ["Our DFT code, r²SCAN single point with Bader charges (20 atoms, 288 k-points, spin-polarised): 64 s on 16 vCPUs (AMD EPYC)."]}}